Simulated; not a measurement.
{"formula": "Sc2CrMn3", "space_group": "C2", "property": "Bader charges", "method": {"name": "r²SCAN, with Bader's analysis of the density", "program": "our DFT code", "known_error": "In our tests on over 100 crystals, our DFT code's and VASP's mean charges of an element differed by 0.01 e in the median, and by about 0.3 e at most, in perchlorates, where our DFT code's match a calculation with all the electrons."}, "notes": ["A Bader charge is not an oxidation state: in a salt it's usually smaller, and in an alloy it also counts how the atoms share the space.", "Our own script averages the atoms' charges, and gives any maximum of the density on a bond between two like atoms of a non-metal or metalloid to those atoms.", "Electrons between the atoms, as in an electride, count as an atom's unless the density has a maximum there.", "The remaining notes are on the crystal's structure and ground state.", "r²SCAN puts the magnetic metals Cr, Fe and Co too low in energy beside many of their compounds, so one that has been made can seem unstable, most of all where that element is among its competing phases.", "A non-collinear magnetic order, of which none was calculated, may be lower.", "r²SCAN can give a metal moments that are too large, or that the real one lacks, and can choose the wrong order.", "r²SCAN's large moments on Mn made several metals' volumes over 5% too large in our tests."], "values": {"mean_charges_e": {"Sc": 1.42, "Cr": -0.53, "Mn": -0.77}, "mean_basin_volumes_Å3": {"Sc": 12.6, "Cr": 19.5, "Mn": 20.3}}, "structure": {"cell": {"a": 9.231, "b": 5.268, "c": 5.281, "beta": 124.8}, "sites": [["Sc", "4c", 0.1254, 0, 0.8724], ["Cr", "2a", 0, 0.4747, 0], ["Mn", "2b", 0, 0.5113, 0.5], ["Mn", "4c", 0.2468, 0.245, 0.4779]], "relaxed_in": "r²SCAN", "starting_structure": "a calculated one from the Alexandria database"}, "ground_state": {"method": "r²SCAN", "program": "our DFT code", "energy_above_hull_meV_per_atom": 18, "magnetic_order": "antiferromagnetic"}, "notes_on_the_results": {"notes": ["The remaining notes are on the crystal's structure and ground state.", "The crystal's relaxation began in space group R-3m with 6 atoms in the primitive cell, and didn't keep that symmetry."]}, "run_times": {"this_property": ["Our DFT code, r²SCAN single point with Bader charges (12 atoms, 420 k-points, spin-polarised): 81 s on 16 vCPUs (AMD EPYC)."]}}